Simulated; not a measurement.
{"step": "Ti(N(CH3)2)3(Cp)* → Ti(cyclo[CCHCHCHCH])(N(CH3)2)3* + H*", "covered_by": "H*, 24 in the cell, or 13.2 a nm²", "abbreviations": {"Cp": "cyclopentadienyl, C5H5"}, "face": "C54-TiSi₂(111)", "about": "Part of a network of reactions for the thermal atomic layer deposition of TiSi2 on itself. The slab was cut from the crystal at rev-vdW-DF2's lattice (a = 4.805, b = 8.267, c = 8.541 Å), and is 6.9 Å thick, with its lowest 42% of atoms held and Si outermost. In rev-vdW-DF2 it had the lowest surface energy of 26 endings of 9 low-index faces that aren't polar, each in its smallest cell, at chemical potentials midway between those of the film's equilibria with its two neighbouring solids. In rev-vdW-DF2's tests of this slab with Cl, CO and an adatom, a finer k-mesh than the energies' moved an energy of adsorption by up to 0.01 eV (1.1%), a wider cell (where the site was the same) by 0.006 eV (0.5%), and more held layers by 0.04 eV (3.5%), where the percentages are of those energies' mean size. The film is taken to be this form of the crystal, though it may grow in another, or be amorphous.", "method": "Plane-wave PAW DFT in our DFT code. rev-vdW-DF2 made the structures and vibrations, from starts that learned potentials proposed, and r²SCAN+rVV10, optB88-vdW and RPBE are single points on those structures. optB88-vdW is close kin to rev-vdW-DF2, so their agreement shows little. RPBE has no dispersion, so it binds large fragments too weakly, to the slab and to each other. A star marks what is adsorbed. Energies are electronic, with no zero-point energy unless they say so. PET-MAD ran with D3 dispersion. The slab is Ti32Si64, with its lowest 40 atoms held, in a cell of 1.82 nm² by 27.5 Å, with a dipole correction. Its k-mesh is 2×2 shifted for structures and 2×2 shifted for energies, which are extrapolated from a Gaussian smearing of 0.2 eV. Each energy had a search for lower electronic states. rev-vdW-DF2's also tested for a magnet, and the other methods have spin only where it found one. In a bond or a structure the slab's atoms are marked (s) and the layer's (l), and z is from the slab's highest atom under the layer alone. Atoms count as bonded within 1.22 times the sum of their covalent radii plus 0.1 Å, and hollows of different stacking aren't told apart. Wavenumbers are with the slab held still, so by the reduced mass the stretch of a bond to one of its atoms is too low, by up to about half where that atom is much the lighter. The layer is held still too, so the stretch of a heavy atom's bond to one of its light atoms can be several times too low. The layer's copies are spectators, and whatever the equation names is added to them. Every structure has that same count, which stay whole on the slab but are arranged anew, and its energy is taken against the layer alone, as its own search arranged it, which needn't be the lowest way. What is added can squeeze the spectators into the rest of a small cell, which can cost more than on a wide face at this coverage. Only a metal atom that is added, bare or in a complex, may bond to spectators, and not if one of its ligands is their like. Any other bond to one counts as another species, and so as another step. Whether such a layer would form, or last at a process's temperature, isn't tested here. Each reactant and product is at its lowest found, in a cell of its own with the whole layer. But Ti(N(CH3)2)3(Cp)* was sought by landing the free molecule, so a lower form may lie behind a barrier. A path may pass through such a form, and the values still count from the given one.", "the_layer_alone_in_rev-vdW-DF2": {"copies_by_their_bonds": {"H to 1 Si and 1 Ti": 18, "H to 1 Si": 5, "H to 1 Si and 2 Ti": 1}, "it_rebuilds_the_face": "It moves atoms of the slab by up to about 1.4 Å."}, "search": "The learned potential PET-MAD began 18 scans and 40 guesses with the bonds half made, tried tops in 64 further arrangements of the spectators, and refined the lowest. A further search put DFT's top on the clean face among the spectators. DFT tried only the lowest few paths, and a lower one may exist. Moves between sites, of the spectators too, are taken to be faster than the step.", "known_errors": ["Against 15 barriers of small molecules on Ru, Rh, Ir and NiAl, derived from measurements (three are those of functionals that match molecular beams, one of them RPBE), the mean absolute error was 0.41 eV (46% of the mean size) in rev-vdW-DF2, 0.50 (55%) in r²SCAN+rVV10, 0.35 (39%) in optB88-vdW and 0.16 (18%) in RPBE. On average rev-vdW-DF2 put the 7 from the gas 0.56 eV (77%) too low, the 5 splittings on the surface 0.29 eV (31%) too low and the 3 recombinations 0.28 eV (22%) too high. In rev-vdW-DF2, 29 differences between them of over 0.2 eV (0.87 on average) were 58% off, and 86% had the right sign. So rev-vdW-DF2 missed our pass mark (0.2 eV and 25%, with differences under 50% off and 85% right in sign). RPBE met it. Trends between faces are barely tested. No measured case had a halogen, a precursor or a large ligand, or was on Mo or a silicide.", "In all 26 whole reactions that were checked against tabulated enthalpies (of metal halides, carbonyls and RuO₄), all four methods put the way from the gaseous precursor to the film too far uphill, by a mean 1.6 to 1.9 eV a molecule (47% to 57% of the mean size). Their spread doesn't show this error, and how it's shared among the steps is unknown.", "That check is of clean faces. Among spectators only two values were checked, water's binding among O on Ru and CO's barrier to burning among O on Rh (with 0.44 of a layer, against the measured 0.5), and the mean absolute error was 0.18 eV (20% of the mean size) in rev-vdW-DF2, 0.33 (37%) in r²SCAN+rVV10, 0.18 (21%) in optB88-vdW and 0.27 (30%) in RPBE. These are too few for a pass.", "A lower arrangement may exist. A fragment that is no step's reactant has seldom had such a start.", "Of 161 random states and tops on covered faces, a search twice as long from another seed found one lower by over 0.1 eV for 29 (18%), by 1.12 eV at most, and only a higher one for 25. It found one for 1 of the 2 that had none.", "In 14 random cases with no spin in the narrower cells, VASP's r²SCAN+rVV10 gave the saddles' heights over their two ends within 0.008 eV of this program's on average (1.0% of their mean size), and 0.04 eV at worst."], "outcome": "The top is a saddle that was converged on DFT's forces, with a negative curvature along its mode. DFT relaxations from its two sides gave the structures before and after it. Those could stop at 0.05 eV/Å, so either may be a shelf and no true minimum.", "top_above_the_free_molecule_eV": {"covered": {"r²SCAN+rVV10": 0.11, "optB88-vdW": -0.45, "RPBE": 2.11, "signs": "differ"}, "clean": {"rev-vdW-DF2": -0.19, "r²SCAN+rVV10": -0.25, "optB88-vdW": -0.21, "RPBE": 1.83}}, "rise_of_the_top_from_the_clean_face_eV": {"rev-vdW-DF2": 0.0, "r²SCAN+rVV10": 0.36, "optB88-vdW": -0.24, "RPBE": 0.28, "range": "0.60 eV, 273% of their mean size (0.60 eV without RPBE)", "signs": "differ"}, "in_rev-vdW-DF2": {"apart": {"H*": "H to 1 Si"}, "along_the_path": {"before": {"eV_against_the_top_on_the_structures_mesh": -0.57, "parting_C35–H36_Å": 1.14, "bonded": "N to 1 Si; C to 1 Si (×2); H to 1 Ti"}, "top": {"eV_against_the_top_on_the_structures_mesh": 0.0, "parting_C35–H36_Å": 1.53, "bonded": "Ti to 1 Si; N to 1 Si; C to 1 Si; C to 1 Si and 1 Ti; H to 1 Ti"}, "after": {"eV_against_the_top_on_the_structures_mesh": -0.32, "parting_C35–H36_Å": 2.29, "bonded": "Ti to 1 Si; N to 1 Si; C to 1 Si; C to 1 Si and 1 Ti; H to 1 Si and 2 Ti"}}, "at_the_top": {"bonds_to_the_slab_Å": {"Ti1–Si(s)": [3.13], "N6–Si(s)": [1.92], "C33–Si(s)": [2.0], "C35–Si(s)": [1.97], "C35–Ti(s)": [2.5], "H36–Ti(s)": [1.82]}, "own_bonds_Å": {"Ti1–N6": 2.2, "C2–N6": 1.49, "N6–C7": 1.48, "Ti1–N15": 1.93, "C11–N15": 1.45, "N15–C16": 1.46, "Ti1–N24": 1.92, "C20–N24": 1.45, "N24–C25": 1.46, "Ti1–C29": 2.3, "Ti1–C31": 2.3, "C29–C31": 1.41, "C31–C33": 1.5, "Ti1–C35": 2.58, "C33–C35": 1.56, "Ti1–C37": 2.28, "C29–C37": 1.41, "C35–C37": 1.49}, "bader_charge_e": -1.62, "bader_charges_e": {"Ti1": 1.83, "C2": 0.27, "N6": -1.34, "C7": 0.29, "C11": 0.35, "N15": -1.11, "C16": 0.34, "C20": 0.35, "N24": -1.09, "C25": 0.31, "C29": -0.12, "C31": -0.19, "C33": -0.51, "C35": -0.82, "C37": -0.21}, "work_function_eV": {"the_layer_alone": 4.49, "with_it": 3.49}, "to_the_nearest_spectators_Å": ["H3–H(l) 1.86", "H38–H(l) 2.09", "H8–H(l) 2.13"], "structure_Å": "Ti1 0.00 0.00 3.11; C2 1.46 -2.45 2.16; H3 1.62 -3.32 1.52; H4 1.47 -2.78 3.22; H5 2.30 -1.76 2.01; N6 0.16 -1.80 1.86; C7 -0.89 -2.80 2.10; H8 -0.77 -3.67 1.43; H9 -0.83 -3.17 3.14; H10 -1.89 -2.37 1.93; C11 0.17 -0.05 6.14; H12 0.68 0.78 6.66; H13 -0.89 0.23 6.03; H14 0.23 -0.94 6.79; N15 0.79 -0.30 4.85; C16 2.21 -0.55 5.00; H17 2.71 -0.68 4.03; H18 2.71 0.29 5.52; H19 2.39 -1.47 5.59; C20 -2.96 1.17 3.06; H21 -2.59 2.08 2.57; H22 -3.69 0.69 2.38; H23 -3.51 1.47 3.97; N24 -1.88 0.26 3.38; C25 -2.39 -0.86 4.17; H26 -3.15 -1.43 3.61; H27 -1.59 -1.55 4.47; H28 -2.87 -0.49 5.10; C29 1.39 1.81 2.78; H30 2.03 2.08 3.61; C31 0.06 2.24 2.58; H32 -0.44 2.99 3.19; C33 -0.33 1.92 1.17; H34 -1.39 1.62 1.05; C35 0.65 0.78 0.75; H36 0.76 1.47 -0.62; C37 1.68 0.82 1.82; H38 2.62 0.27 1.79; Si(s) 0.01 -0.98 0.14; Si(s) -0.41 3.48 -0.07; Ti(s) 2.10 0.42 -1.26; H(l) 1.38 -4.51 0.10; H(l) 2.77 -0.88 0.05; H(l) -0.75 -5.37 0.15"}}, "notes": ["In rev-vdW-DF2 the reactant's state has a rearranged layer and slab, which by themselves lie 0.55 eV below those against which the top is taken. The path wasn't joined to it, so no energy or rate is taken from that state."], "notes_on_the_results": {"doubts": ["H*, with the layer, moves an atom of the slab by about 1.39 Å, so it doesn't simply lie on the face as that was cut.", "The top, with the layer, moves an atom of the slab by about 1.84 Å, so it doesn't simply lie on the face as that was cut."]}, "run_times": ["a search for a fragment's layers with the learned potential PET-MAD (139 atoms): 2,913 s on 16 vCPUs (AMD EPYC).", "anneals by molecular dynamics, and relaxations with a learned potential, and not DFT (120 atoms): 164 s on one shared H100.", "relaxations with a learned potential, and not DFT (120 atoms): 1 s on one shared H100.", "rev-vdW-DF2 relaxation of a slab in our DFT code, 5 runs (120 atoms): 75 to 166 s each on 16 vCPUs (AMD EPYC, Intel Xeon).", "rev-vdW-DF2 single point on a slab in our DFT code, with a search for lower electronic states, 4 runs (120 to 158 atoms): 47 to 242 s each on 16 vCPUs (AMD EPYC, Intel Xeon).", "a search for a fragment's poses with the learned potential PET-MAD (134 atoms): 1,696 s on 16 vCPUs (AMD EPYC).", "a search for a step's saddles with the learned potential PET-MAD, 3 runs (134 to 158 atoms): 1,231 to 5,344 s each on 16 vCPUs (AMD EPYC, Intel Xeon).", "a search for a fragment's poses among spectators with the learned potential PET-MAD (158 atoms): 1,324 s on 16 vCPUs (AMD EPYC).", "rev-vdW-DF2 search for a saddle and its ends in our DFT code, with the learned potential PET-MAD choosing the steps, 3 runs (158 atoms): 1,109 to 2,377 s each on 16 vCPUs (AMD EPYC, Intel Xeon).", "r²SCAN+rVV10 single point on a slab in our DFT code, with a search for lower electronic states, 2 runs (120 to 158 atoms): 116 to 157 s each on 16 vCPUs (AMD EPYC).", "optB88-vdW single point on a slab in our DFT code, with a search for lower electronic states, 2 runs (120 to 158 atoms): 51 to 78 s each on 16 vCPUs (AMD EPYC, Intel Xeon).", "RPBE single point on a slab in our DFT code, with a search for lower electronic states, 2 runs (120 to 158 atoms): 37 to 38 s each on 16 vCPUs (AMD EPYC, Intel Xeon).", "rev-vdW-DF2 force constants of an adsorbate by finite differences in our DFT code, 7 runs (158 atoms): 629 to 2,380 s each on 16 vCPUs (AMD EPYC, Intel Xeon)."]}